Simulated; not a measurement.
{"formula": "RhBi2", "space_group": "P-1", "property": "Seebeck coefficient against doping and temperature", "of": {"carriers": "holes"}, "method": {"name": "Boltzmann equation at a constant relaxation time, on HSE06's bands with spin–orbit coupling, as our own script fitted them to its levels and r²SCAN's", "program": "The DFT code and BoltzTraP2 26.3.1", "known_error": "In our tests on five undoped semimetals at 300 K, it had the wrong sign in two, and missed the measured coefficients by 8 to 79 μV/K, while it gave another, Fe₂VAl, a false gap of about 1 eV. In later tests with the DFT code on ScAs and WSi₂, whose bands overlap by over 1 eV, it had the right signs, and missed their small coefficients by up to 7 μV/K. Our only test on a doped crystal whose bands overlap by over 0.1 eV in r²SCAN was Cu₃SbSe₄, which is really a semiconductor, and there it missed measured coefficients by up to 370 μV/K."}, "notes": ["BoltzTraP2 interpolated the bands from 616 k-points that symmetry leaves distinct, and misses further points near the edges by about 10 meV.", "Each mass is that of one parabolic band with as many holes and the same conductivity or Seebeck coefficient. Those are of the holes alone, and count the undoped crystal's own among them.", "The values without an axis are for grains of all orientations side by side. In so low a symmetry the axes are the conductivity's principal ones, which are found anew at each doping and temperature.", "While one sign of carrier conducts, the coefficient depends on how the relaxation time changes with energy, and not on its length. The second set of values has scattering in proportion to the density of states, which in doped crystals missed measurements by more, nearly always falling short, and sometimes had the wrong sign. Among undoped semimetals it had the measured sign in CoSi, NbP, NbAs, TaAs and ScAs, but on r²SCAN's bands not in Fe₂VAl.", "Doping only moves the Fermi level in the static crystal's bands, which is crude at 10²¹ per cm³. Phonon drag and polarons are left out, and whether the crystal can be so doped or so heated isn't calculated.", "The remaining notes are on the crystal's structure and ground state.", "A real form can lie above another if it is made at high pressure or temperature. DFT can also misrank two forms, as r²SCAN puts rutile above anatase, and hcp Co above bcc."], "caution": "Some of these results are doubtful; see the notes after them.", "structure": {"cell": {"a": 6.799, "b": 7.055, "c": 7.086, "alpha": 104.74, "beta": 100.06, "gamma": 105.83}, "sites": [["Rh", "2i", 0.0423, 0.0385, 0.2149], ["Rh", "2i", 0.0436, 0.5959, 0.2177], ["Bi", "2i", 0.2186, 0.4349, 0.5116], ["Bi", "2i", 0.2378, 0.951, 0.5329], ["Bi", "2i", 0.2475, 0.8103, 0.9894], ["Bi", "2i", 0.2615, 0.3328, 0.0461]], "relaxed_in": "r²SCAN+rVV10", "starting_structure": "a measured one from the Crystallography Open Database"}, "values": {"net_doping_per_cm3": [1e+18, 1e+19, 1e+20, 1e+21], "seebeck_coefficient_microvolt_per_K": {"300 K": [6, 6, 10, 21], "600 K": [8, 8, 13, 35], "900 K": [7, 8, 12, 40]}, "seebeck_coefficient_with_scattering_by_density_of_states_microvolt_per_K": {"300 K": [-8, -9, -12, -12], "600 K": [-8, -9, -12, -19], "900 K": [-6, -6, -8, -18]}, "seebeck_coefficient_by_axis_microvolt_per_K": {"best conducting": {"300 K": [-6, -6, -5, 13], "600 K": [-15, -14, -13, 11], "900 K": [-21, -21, -20, 3]}, "second": {"300 K": [17, 17, 26, 29], "600 K": [29, 30, 43, 54], "900 K": [38, 39, 53, 71]}, "third": {"300 K": [31, 31, 35, 25], "600 K": [44, 44, 47, 48], "900 K": [39, 39, 38, 56]}}, "conductivity_over_relaxation_time_1e18_per_ohm_m_s": {"300 K": [44, 44, 44, 62], "600 K": [47, 47, 48, 62], "900 K": [52, 52, 53, 62]}, "conductivity_over_relaxation_time_by_axis_1e18_per_ohm_m_s": {"best conducting": {"300 K": [77, 77, 76, 76], "600 K": [79, 79, 78, 75], "900 K": [82, 82, 81, 76]}, "second": {"300 K": [29, 29, 31, 63], "600 K": [34, 34, 35, 62], "900 K": [39, 39, 40, 62]}, "third": {"300 K": [24, 25, 27, 47], "600 K": [29, 29, 30, 48], "900 K": [36, 36, 37, 49]}}, "undoped_seebeck_coefficient_microvolt_per_K": {"300 K": 6, "600 K": 8, "900 K": 7}, "undoped_seebeck_coefficient_with_scattering_by_density_of_states_microvolt_per_K": {"300 K": -8, "600 K": -8, "900 K": -6}, "undoped_seebeck_coefficient_by_axis_microvolt_per_K": {"best conducting": {"300 K": -6, "600 K": -15, "900 K": -21}, "second": {"300 K": 16, "600 K": 29, "900 K": 38}, "third": {"300 K": 31, "600 K": 44, "900 K": 39}}, "undoped_conductivity_over_relaxation_time_1e18_per_ohm_m_s": {"300 K": 43, "600 K": 47, "900 K": 52}, "undoped_conductivity_over_relaxation_time_by_axis_1e18_per_ohm_m_s": {"best conducting": {"300 K": 77, "600 K": 79, "900 K": 82}, "second": {"300 K": 29, "600 K": 34, "900 K": 39}, "third": {"300 K": 24, "600 K": 29, "900 K": 36}}, "undoped_carriers_of_each_sign_per_cm3": {"300 K": 2.5e+20, "600 K": 3.2e+20, "900 K": 4.3e+20}, "fermi_level_below_the_valence_band_top_eV": {"300 K": [0.18, 0.18, 0.2, 0.33], "600 K": [0.17, 0.17, 0.19, 0.32], "900 K": [0.17, 0.17, 0.18, 0.3]}, "conductivity_mass_in_electron_masses": {"300 K": [0.43, 0.43, 0.45, 0.63], "600 K": [0.5, 0.5, 0.51, 0.67], "900 K": [0.59, 0.59, 0.61, 0.74]}, "seebeck_mass_in_electron_masses": {"300 K": [0.95, 0.96, 1.0, 1.3], "600 K": [1.1, 1.1, 1.1, 1.3], "900 K": [1.2, 1.2, 1.2, 1.3]}, "highest_power_factor_over_relaxation_time_1e10_W_per_m_K2_s": {"300 K": 2.8, "600 K": 7.7, "900 K": 9.8}, "doping_at_that_power_factor_per_cm3": {"300 K": 1e+21, "600 K": 1e+21, "900 K": 1e+21}, "seebeck_coefficient_at_that_power_factor_microvolt_per_K": {"300 K": 21, "600 K": 35, "900 K": 40}, "overlap_of_these_bands_eV": 0.58}, "ground_state": {"method": "r²SCAN+rVV10", "program": "dft", "energy_above_hull_meV_per_atom": 20, "magnetic_order": "none"}, "notes_on_the_results": {"notes": ["The bands are r²SCAN's, corrected by a fit to HSE06's own levels at 64 k-points. Near the edges the fit misses a point that is left out of it by about 22 meV, on average.", "The bands have an overlap of 0.58 eV, against an overlap of 0.50 eV in r²SCAN with spin–orbit coupling. A narrow gap or an overlap can change much with the method, and these results with it. HSE06 was made self-consistent on a thin k-mesh, which can widen a narrow gap by about 0.05 eV.", "Within 0.3 eV of their top, the valence bands have maxima at a point near k = (−0.37, 0.42, 0.27) (2 valleys), at a point near k = (0.17, 0.37, −0.4) (2 valleys, 0.14 eV lower) and at a point near k = (−0.42, 0.35, 0.28) (2 valleys, 0.27 eV lower). Here k is in the reciprocal axes of the conventional cell. Valleys with a barrier of under 15 meV between them count as one.", "If the real crystal has a gap, even HSE06 may leave it too narrow or closed, since the structure was relaxed without one, which can move the bonds that set it.", "The undoped crystal's own electrons and holes change the coefficient by 10 μV/K or more up to 10²¹ per cm³ at 300 K, up to 10²¹ at 600 K and up to 10²¹ at 900 K, and the second set's often at heavier doping and lower temperature too. Those values hang on the overlap, and on giving electrons and holes the same relaxation time.", "The undoped values hang on the overlap, and the coefficient above all on the assumption that electrons and holes have the same relaxation time. At 300, 600 and 900 K the two sets disagree even in its sign, so the bands alone don't settle it.", "The highest power factor is sought among the dopings of 10¹⁷ to 10²¹ per cm³ that give the coefficient the carriers' own sign, and leave the Fermi level within 0.5 eV of the overlap. At 300, 600 and 900 K it is still rising at one of those limits. At 300, 600 and 900 K its coefficient is under 100 μV/K in size, so the carriers' own conduction of heat would leave a poor thermoelectric.", "The remaining notes are on the crystal's structure and ground state.", "The crystal lies 20 meV per atom above another structure of this formula, a measured one (COD 1540264) in space group P2_1/c."]}, "run_times": {"this_property": ["r²SCAN single point (12 atoms, 36 k-points): 13 s on 4 vCPUs (AMD EPYC).", "r²SCAN single point (12 atoms, 336 k-points): 24 s on 16 vCPUs (AMD EPYC).", "r²SCAN single point with band energies, 3 runs (12 atoms, 180 k-points): from 17 s (bands at 44 k-points) to 31 s (bands at 388 k-points) on 16 vCPUs (AMD EPYC), summing to 67 s.", "r²SCAN+SOC single point with band energies, 12 runs (12 atoms, 180 k-points): from 55 s (bands at 12 k-points) to 99 s (bands at 76 k-points) on 16 vCPUs (AMD EPYC), summing to 16 min.", "Gaussian-process model of a hybrid's correction to the bands, 5 runs: 2 to 3 s each on 4 vCPUs (AMD EPYC), summing to 11 s.", "HSE06+SOC single point with band energies, 8 runs (12 atoms, 18 k-points, light settings): from 73 s to 95 s (both of those: bands at 6 k-points) on 32 vCPUs (AMD EPYC), summing to 12 min.", "BoltzTraP2, band interpolation and Boltzmann transport (12 atoms, 12 bands, 616 irreducible k-points): 11 s on 4 vCPUs (AMD EPYC).", "BoltzTraP2, band interpolation and search for valleys (12 atoms, 12 bands, 616 irreducible k-points): 7 s on 4 vCPUs (AMD EPYC).", "Together these used 11 vCPU-hours."]}}